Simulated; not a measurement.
{"formula": "TiNi4Zn5", "space_group": "P4/mmm", "property": "Bader charges", "method": {"name": "r²SCAN, with Bader's analysis of the density", "program": "our DFT code", "known_error": "In our tests on over 100 crystals, our DFT code's and VASP's mean charges of an element differed by 0.01 e in the median, and by about 0.3 e at most, in perchlorates, where our DFT code's match a calculation with all the electrons."}, "notes": ["Sites are numbered by element in the order of the structure's list, and are given only where an element's atoms differ by 0.05 e or more.", "A Bader charge is not an oxidation state: in a salt it's usually smaller, and in an alloy it also counts how the atoms share the space.", "Our own script averages the atoms' charges, and gives any maximum of the density on a bond between two like atoms of a non-metal or metalloid to those atoms.", "Electrons between the atoms, as in an electride, count as an atom's unless the density has a maximum there.", "The remaining notes are on the crystal's structure and ground state.", "r²SCAN can give a metal moments that are too large, or that the real one lacks, and can choose the wrong order."], "caution": "The crystal's structure or ground state is in some doubt; see the notes after the results.", "structure": {"cell": {"a": 2.756, "c": 16.217}, "sites": [["Ti", "1a", 0, 0, 0], ["Ni", "2g", 0, 0, 0.2176], ["Ni", "2g", 0, 0, 0.4059], ["Zn", "1d", 0.5, 0.5, 0.5], ["Zn", "2h", 0.5, 0.5, 0.1227], ["Zn", "2h", 0.5, 0.5, 0.3114]], "relaxed_in": "r²SCAN", "starting_structure": "a calculated one from the Alexandria database"}, "values": {"mean_charges_e": {"Ti": 0.97, "Ni": -0.25, "Zn": 0.0}, "charges_of_unlike_sites_e": {"Zn1": 0.23, "Zn2": -0.34, "Zn3": 0.23}, "mean_basin_volumes_Å3": {"Ti": 12.1, "Ni": 12.1, "Zn": 12.5}}, "ground_state": {"method": "r²SCAN", "program": "our DFT code", "energy_above_hull_meV_per_atom": 58, "magnetic_order": "antiferromagnetic", "kind_of_order_is_decided_in_this_method": false}, "notes_on_the_results": {"notes": ["The remaining notes are on the crystal's structure and ground state.", "The magnetic order is undecided, since the lowest states are too close to rank with confidence."]}, "run_times": {"this_property": ["Our DFT code, r²SCAN single point with Bader charges (20 atoms, 512 k-points, spin-polarised): 2.6 min on 16 vCPUs (AMD EPYC)."]}}